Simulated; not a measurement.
{"material": "amorphous SiO₂/largely crystalline HfO₂ with an oxide layer of 75% Ba and 25% Ti", "family": "dipole layers between amorphous silica and largely crystalline hafnia", "design": {"dopant": "Ba", "codopant": "Ti", "share": 25}, "added_cations_1e14_per_cm2": {"Ba": 5.44, "Ti": 1.81}, "method": "Learned potentials made this structure. NEP89 quenched the two films, and PET-MAD relaxed them, and then, with every mass set to 25 u, melted the middle of the stack at 5000 K, held it at 3200 K for 4.5 ps, cooled it to 1400 K in 9 ps and then to 100 K, and relaxed it. r²SCAN at 500 eV (PAW, Γ point, dipole correction) then relaxed it for up to 12 steps, towards 0.12 eV/Å. Atoms tagged 0 stayed where the potentials put them, and those tagged 2 moved as one body. The undoped stacks' and crystalline oxides' values were calculated beforehand in the DFT code, with the same PAW files. A threshold shift is the vacuum step of a blank, which is the same stack with a layer of HfO₂, less this stack's.", "check_against_measurements": "This method missed its check: for six elements, differences between mean shifts were 0.32 V off, where 0.25 was allowed and predicting no change gives 0.44. That supports a large change's direction, and not its size. The other quantities are unchecked. No measured shift was compared for Ba. Measured with Ti alone, in other stacks: about +0.25 V for 1 nm of its oxide (Maeng et al., Applied Physics Letters 96, 082905, 2010).", "limits": "There is no silicon channel, gate metal or fixed charge, and the layer was put at the interface by hand. The potentials have no explicit long-range electrostatics. PET-MAD's energies favour large dipoles more than r²SCAN's do, so it probably exaggerates differences between layers. The slab's free faces can set its gap. The melt's height is fixed by an assumed volume for each oxide, which the added thickness mostly repeats.", "note": "This is one small glass. Its step scatters from glass to glass by 0.6 to 1.2 V, depending on the layer, so only the mean of many is a prediction. A state's shares are as the DFT code divides it among the atoms, and another division would give other shares.", "zero_of_the_shifts": "The blank only adds HfO₂ to HfO₂, which should shift nothing, yet its vacuum step lies 0.26 ± 0.05 V from that of the stack with no layer, for an unknown cause. So the zero of these shifts is unsure by about that much, and those from the blank were mostly more negative than the measured ones.", "threshold_shift_of_all_cells_V": {"mean": -1.033, "standard_error": 0.081, "cells": 127, "mean_from_the_stack_with_no_layer": -0.768}, "r2SCAN": {"vacuum_step_hafnia_less_silica_eV": -1.234, "slab_gap_eV": 3.235, "highest_filled_state_shares": {"O": 0.93, "Si": 0.04, "Hf": 0.0, "Ba": 0.03, "Ti": 0.0}, "lowest_empty_state_shares": {"O": 0.2, "Si": 0.0, "Hf": 0.03, "Ba": 0.01, "Ti": 0.75}, "threshold_shift_V": -0.662, "largest_force_left_eV_per_angstrom": 0.164, "dopants": {"Ba": {"effective_coordination_number": 5.02, "oxygen_bond_angstrom": 2.665, "share_of_its_oxygens_on_Si": 0.57, "share_of_its_oxygens_on_Hf": 0.39}, "Ti": {"effective_coordination_number": 3.5, "oxygen_bond_angstrom": 1.819, "share_of_its_oxygens_on_Si": 0.25, "share_of_its_oxygens_on_Hf": 0.62}}, "Si_O_Si_bridges": 43, "oxygens_on_one_Si": 10, "O_O_bonds": 0}, "structure_from_the_learned_potentials": {"cell_angstrom": [10.5, 10.5, 30.0], "elements": "O O O O Si Si O Si Si Si Si O O Si O O O O Si O O O Si O O O Si Si O Si Si Si Si O O O O Si O O O Si O Si O O O O Si O O O O O O Si Si O Si O O O O O Si O O O O Si O O Hf O O O O O O O O O O O O O O Hf O Hf O Hf O O Hf O O O O O Hf Hf O Hf O O O O O Hf O Hf Hf Hf O Hf O Hf O Hf O O O O O O Hf Hf Hf O Hf O O O Hf Hf Hf O O O O Hf Hf O O Ba Ba O O Ba O O Ba Ba Ti O O Ba Ti O O O", "tags": "111001101011111101001001001001000101011101111011100000110100111010100101112111121122211222112212121121212222222112221212121211122212112121121112111111111111111111", "positions_angstrom": [[10.297, 1.294, 10.974], [1.25, 6.038, 11.226], [0.72, 4.941, 13.456], [1.158, 9.436, 7.571], [10.282, 9.322, 8.378], [0.665, 9.164, 13.833], [4.406, 1.063, 13.125], [3.871, 9.848, 6.886], [0.273, 3.389, 13.698], [7.702, 5.45, 6.837], [3.636, 0.306, 9.778], [4.533, 6.942, 11.304], [1.58, 3.412, 10.804], [1.521, 6.21, 12.832], [3.868, 8.788, 13.13], [9.274, 3.23, 13.107], [6.388, 6.367, 6.638], [0.721, 9.802, 12.342], [8.786, 3.986, 9.23], [4.925, 8.612, 6.716], [10.219, 4.689, 9.484], [4.45, 1.598, 9.207], [5.206, 7.167, 7.398], [7.382, 1.54, 11.919], [5.641, 7.363, 8.964], [8.546, 9.056, 5.798], [4.334, 7.225, 12.887], [4.771, 2.083, 7.694], [7.656, 3.997, 6.102], [1.162, 4.83, 10.129], [1.164, 9.407, 5.96], [3.706, 4.853, 8.294], [9.131, 0.048, 6.2], [4.793, 4.962, 9.552], [3.899, 6.18, 7.358], [8.224, 3.582, 10.676], [9.299, 10.493, 7.83], [7.875, 3.057, 12.185], [6.25, 9.694, 12.752], [5.512, 6.874, 13.902], [9.624, 7.906, 7.917], [10.067, 10.2, 11.302], [3.095, 6.144, 13.188], [7.522, 0.206, 12.848], [4.445, 10.027, 10.904], [0.422, 7.996, 5.551], [2.34, 0.96, 10.582], [6.947, 6.08, 10.934], [5.582, 6.321, 10.205], [3.931, 3.467, 7.462], [6.352, 2.299, 7.562], [4.395, 0.877, 6.65], [0.125, 0.099, 5.494], [2.744, 9.601, 5.701], [8.668, 9.858, 12.007], [1.252, 1.913, 11.327], [9.46, 7.758, 6.281], [1.015, 7.557, 13.54], [7.792, 2.586, 6.908], [8.871, 6.288, 6.061], [6.744, 3.853, 12.988], [7.711, 0.699, 14.349], [9.775, 8.993, 14.596], [8.246, 1.367, 5.918], [4.676, 10.115, 12.526], [8.867, 2.793, 8.119], [1.252, 2.284, 12.945], [2.251, 5.004, 8.992], [7.91, 5.144, 8.442], [1.998, 3.617, 16.083], [3.472, 9.816, 8.473], [10.356, 9.355, 9.967], [1.886, 2.177, 19.125], [3.278, 7.487, 18.759], [1.487, 9.301, 24.503], [7.473, 9.177, 17.043], [0.502, 2.267, 20.682], [1.747, 5.025, 16.924], [8.52, 7.432, 18.901], [6.729, 5.803, 24.506], [2.106, 2.147, 16.926], [3.029, 3.978, 18.97], [1.801, 7.551, 22.686], [9.545, 9.306, 24.454], [9.541, 5.81, 24.461], [0.473, 9.234, 20.621], [5.692, 2.309, 20.597], [5.582, 0.553, 24.075], [4.332, 4.06, 22.493], [8.174, 5.806, 22.984], [8.458, 4.258, 18.875], [4.575, 7.56, 20.352], [4.332, 0.553, 22.488], [7.057, 4.055, 22.69], [7.107, 5.83, 19.336], [7.056, 0.554, 22.69], [3.181, 5.832, 20.756], [4.288, 5.813, 24.451], [8.468, 5.79, 20.891], [0.508, 5.604, 20.288], [5.586, 4.055, 24.078], [4.604, 0.549, 20.33], [7.056, 7.555, 22.693], [4.523, 4.026, 20.374], [1.805, 0.553, 22.686], [9.584, 0.555, 22.5], [9.543, 2.304, 24.455], [6.73, 9.305, 24.506], [1.802, 4.057, 22.681], [2.92, 9.302, 22.97], [4.288, 9.306, 24.443], [9.847, 0.479, 20.402], [1.918, 9.272, 19.137], [0.339, 0.553, 24.081], [9.583, 4.057, 22.501], [5.581, 7.554, 24.079], [8.409, 2.348, 20.774], [0.34, 4.054, 24.082], [1.923, 9.321, 17.081], [0.337, 7.552, 24.084], [3.199, 9.248, 20.797], [1.486, 5.8, 24.504], [0.748, 7.521, 18.773], [1.486, 2.307, 24.497], [5.964, 4.104, 18.823], [3.188, 2.26, 20.819], [7.14, 2.282, 19.124], [2.922, 5.804, 22.973], [8.172, 9.305, 22.982], [4.289, 2.305, 24.442], [9.853, 3.942, 20.383], [6.73, 2.304, 24.502], [8.469, 9.254, 20.796], [7.927, 2.539, 17.053], [8.174, 2.304, 22.981], [9.868, 7.485, 20.383], [2.921, 2.306, 22.968], [5.701, 9.299, 20.46], [5.988, 0.641, 18.72], [9.584, 7.552, 22.5], [4.203, 0.088, 15.975], [2.059, 5.822, 18.93], [7.241, 9.315, 19.003], [4.331, 7.553, 22.49], [8.486, 0.551, 18.924], [5.715, 2.087, 15.397], [5.227, 8.266, 16.196], [5.975, 7.439, 18.736], [0.412, 3.242, 15.345], [9.97, 7.377, 16.568], [3.192, 0.524, 18.87], [8.803, 5.195, 16.285], [9.289, 0.37, 16.31], [4.162, 3.558, 12.51], [2.506, 0.267, 16.207], [0.216, 3.42, 18.444], [1.606, 10.196, 14.677], [7.865, 6.389, 13.069], [9.251, 3.795, 17.186], [3.181, 3.582, 15.018], [0.671, 0.478, 18.822], [5.7, 5.811, 20.735]]}, "structure_after_r2SCAN": {"cell_angstrom": [10.5, 10.5, 30.0], "elements": "O O O O Si Si O Si Si Si Si O O Si O O O O Si O O O Si O O O Si Si O Si Si Si Si O O O O Si O O O Si O Si O O O O Si O O O O O O Si Si O Si O O O O O Si O O O O Si O O Hf O O O O O O O O O O O O O O Hf O Hf O Hf O O Hf O O O O O Hf Hf O Hf O O O O O Hf O Hf Hf Hf O Hf O Hf O Hf O O O O O O Hf Hf Hf O Hf O O O Hf Hf Hf O O O O Hf Hf O O Ba Ba O O Ba O O Ba Ba Ti O O Ba Ti O O O", "tags": "111001101011111101001001001001000101011101111011100000110100111010100101112111121122211222112212121121212222222112221212121211122212112121121112111111111111111111", "positions_angstrom": [[10.396, 0.992, 11.163], [1.209, 5.635, 11.379], [0.897, 4.578, 13.753], [1.158, 9.436, 7.571], [10.282, 9.322, 8.378], [0.67, 8.538, 13.84], [4.572, 0.661, 13.219], [3.871, 9.848, 6.886], [0.476, 2.979, 13.726], [7.702, 5.45, 6.837], [3.726, 0.241, 9.772], [4.594, 6.764, 11.229], [1.413, 3.135, 10.507], [1.704, 5.733, 12.917], [3.916, 8.458, 13.009], [9.505, 2.854, 13.093], [6.388, 6.367, 6.638], [0.776, 9.296, 12.411], [8.786, 3.986, 9.23], [4.925, 8.612, 6.716], [10.199, 4.753, 9.407], [4.45, 1.598, 9.207], [5.206, 7.167, 7.398], [7.486, 1.332, 11.968], [5.641, 7.363, 8.964], [8.546, 9.056, 5.798], [4.398, 6.901, 12.81], [4.771, 2.083, 7.694], [7.656, 3.997, 6.102], [1.135, 4.659, 10.068], [1.164, 9.407, 5.96], [3.706, 4.853, 8.294], [9.131, 0.048, 6.2], [4.86, 4.89, 9.462], [3.899, 6.18, 7.358], [8.404, 3.404, 10.685], [9.299, 10.493, 7.83], [8.079, 2.839, 12.198], [6.352, 9.345, 12.551], [5.554, 6.546, 13.841], [9.624, 7.906, 7.917], [10.194, 9.892, 11.378], [3.305, 5.622, 13.053], [7.574, -0.094, 12.779], [4.552, 9.922, 10.851], [0.422, 7.996, 5.551], [2.414, 0.767, 10.586], [7.016, 5.924, 10.816], [5.651, 6.218, 10.12], [3.931, 3.467, 7.462], [6.352, 2.299, 7.562], [4.395, 0.877, 6.65], [0.125, 0.099, 5.494], [2.744, 9.601, 5.701], [8.753, 9.574, 11.986], [1.321, 1.725, 11.252], [9.46, 7.758, 6.281], [1.462, 7.111, 13.693], [7.792, 2.586, 6.908], [8.871, 6.288, 6.061], [7.022, 3.725, 12.983], [7.747, 0.204, 14.325], [9.727, 8.014, 14.306], [8.246, 1.367, 5.918], [4.769, 9.774, 12.469], [8.867, 2.793, 8.119], [1.554, 2.139, 12.824], [2.251, 5.004, 8.992], [7.91, 5.144, 8.442], [2.23, 2.7, 16.05], [3.472, 9.816, 8.473], [10.463, 9.221, 9.953], [2.116, 1.01, 18.999], [3.512, 6.28, 18.688], [1.754, 8.043, 24.369], [7.483, 7.99, 16.897], [0.755, 1.021, 20.542], [1.95, 4.069, 16.932], [8.744, 6.244, 18.743], [6.996, 4.545, 24.372], [2.365, 1.211, 16.821], [3.268, 2.791, 18.872], [2.068, 6.292, 22.552], [9.812, 8.048, 24.319], [9.808, 4.552, 24.326], [0.72, 8.038, 20.473], [5.948, 1.08, 20.498], [5.849, -0.705, 23.94], [4.599, 2.802, 22.359], [8.441, 4.548, 22.85], [8.669, 2.958, 18.871], [4.846, 6.319, 20.241], [4.598, -0.705, 22.354], [7.324, 2.797, 22.556], [7.372, 4.593, 19.157], [7.323, -0.704, 22.556], [3.458, 4.6, 20.667], [4.554, 4.555, 24.317], [8.703, 4.586, 20.745], [0.736, 4.405, 20.238], [5.853, 2.796, 23.943], [4.827, -0.665, 20.16], [7.323, 6.297, 22.558], [4.795, 2.8, 20.237], [2.072, -0.705, 22.552], [9.851, -0.704, 22.366], [9.81, 1.046, 24.32], [6.997, 8.047, 24.372], [2.069, 2.799, 22.546], [3.186, 8.044, 22.836], [4.556, 8.047, 24.309], [10.087, -0.746, 20.249], [2.157, 8.041, 19.003], [0.606, -0.706, 23.947], [9.85, 2.799, 22.367], [5.848, 6.296, 23.944], [8.686, 1.064, 20.667], [0.607, 2.795, 23.947], [2.303, 8.0, 16.93], [0.604, 6.294, 23.95], [3.448, 8.058, 20.642], [1.753, 4.541, 24.37], [0.97, 6.317, 18.659], [1.753, 1.048, 24.363], [6.181, 2.856, 18.658], [3.438, 0.998, 20.657], [7.388, 1.041, 19.032], [3.189, 4.546, 22.838], [8.439, 8.047, 22.848], [4.556, 1.047, 24.308], [10.106, 2.718, 20.296], [6.997, 1.046, 24.367], [8.721, 8.008, 20.67], [8.127, 1.431, 16.998], [8.441, 1.046, 22.846], [10.073, 6.285, 20.246], [3.188, 1.048, 22.834], [5.938, 8.084, 20.299], [6.173, -0.538, 18.566], [9.851, 6.293, 22.366], [4.19, -0.906, 15.786], [2.275, 4.638, 18.912], [7.454, 8.04, 18.849], [4.598, 6.295, 22.356], [8.69, -0.705, 18.794], [5.625, 1.211, 15.631], [5.05, 7.169, 16.318], [6.19, 6.189, 18.625], [0.652, 2.504, 15.294], [10.528, 6.168, 16.282], [3.405, -0.665, 18.62], [8.985, 4.181, 16.519], [9.183, -0.773, 16.156], [4.55, 3.141, 12.572], [2.59, -0.796, 16.355], [0.47, 2.295, 18.362], [1.309, 9.527, 14.959], [7.901, 6.425, 12.953], [9.468, 2.662, 17.148], [3.454, 2.871, 15.054], [0.916, -0.728, 18.592], [5.976, 4.556, 20.578]]}, "run_times": ["melt and quench of 2 cells with the learned potential PET-MAD, 64 runs (162 atoms): 2,388 to 5,431 s each on 4 vCPUs (AMD EPYC, Intel Xeon).", "r²SCAN relaxation, 127 runs (162 atoms): 102 to 823 s each on 16 vCPUs (AMD EPYC, Intel Xeon).", "HSE06 single point, 4 runs (162 atoms): 502 to 1,070 s each on 16 vCPUs (AMD EPYC, Intel Xeon)."]}